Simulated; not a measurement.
{"formula": "ScTi", "space_group": "Amm2", "property": "magnetic ground state among collinear orders", "method": {"name": "r²SCAN", "program": "dft", "known_error": "On metals with no moment on V to Ni or in an f shell in our tests, it told rightly whether a magnet has a net moment or is an antiferromagnet in 4 of 7, gave moments to 7 of 18 that have no magnetic order, and made weak magnets' moments several times too large. Its competing phases and elements may have used any of our builds. Put on one zero, their energies agreed within 0.13 meV per atom in nine of ten, but about one magnetic run in fifty ended in another state."}, "notes": ["The moments are spins alone, and a site's is that within a sphere whose radius is about 0.4 of its atom's shortest bond.", "A label such as Sc1 counts that element's sites, in the structure's order.", "r²SCAN can give a metal moments that are too large, or that the real one lacks, and can choose the wrong order."], "caution": "Some of these results are doubtful; see the notes after them.", "structure": {"cell": {"a": 4.883, "b": 15.685, "c": 5.465}, "sites": [["Sc", "2a", 0, 0, 0], ["Sc", "4d", 0, 0.1966, 0.037], ["Sc", "4e", 0.5, 0.1898, 0.6772], ["Ti", "2b", 0.5, 0, 0.6722], ["Ti", "4d", 0, 0.0911, 0.5058], ["Ti", "4e", 0.5, 0.0926, 0.2032]], "relaxed_in": "r²SCAN", "starting_structure": "a calculated one from the Open Quantum Materials Database"}, "values": {"magnetic_order": "ferrimagnetic", "kind_of_order_is_decided_in_this_method": false, "net_moment_μB_per_formula_unit": 0.01, "magnetisation_T": 0.003, "site_moments_μB": {"Sc1": -0.04, "Ti1": 0.77, "Ti2": 0.55, "Ti3": -0.94}, "spin_polarisation_at_fermi_level_percent": -1, "list_of_orders": [{"order": "the ground state's order (spins opposed in all of the Ti1–Ti3 pairs at 2.95 Å, all of the Ti2–Ti3 pairs at 2.95 Å, all at 5.63 Å and none of the Ti3–Ti3 pairs at 5.64 Å)", "energy_meV_per_magnetic_atom": 0}, {"order": "spins opposed in all of the Ti1–Ti3 pairs at 2.95 Å, all of the Ti2–Ti3 pairs at 2.95 Å, none at 5.63 Å and all of the Ti3–Ti3 pairs at 5.64 Å", "energy_meV_per_magnetic_atom": 0.4}, {"order": "spins opposed in none of the Ti1–Ti3 pairs at 2.95 Å, all of the Ti2–Ti3 pairs at 2.95 Å, half at 5.63 Å and half of the Ti3–Ti3 pairs at 5.64 Å", "energy_meV_per_magnetic_atom": 10.2}]}, "ground_state": {"method": "r²SCAN", "program": "dft", "energy_above_hull_meV_per_atom": 80}, "notes_on_the_results": {"notes": ["Another order lies about as low in the rougher runs, and the net moment is small, so the kind of order isn't decided.", "By their coarse meshes of k-points, the list's energies can be several meV off.", "The polarisation is averaged over about 0.1 eV, and is negative since it favours the minority spin.", "Another structure of this formula, one from OQMD in space group Pbcm, lies 25 meV per atom below the crystal.", "Spins are parallel out to 2.91 Å, and opposed in all of the Ti1–Ti3 pairs at 2.95 Å and in all of the Ti2–Ti3 pairs at 2.95 Å.", "No state is clearly lower than this one, of those found from 24 collinear starts. The list's distances and energies, per Ti, are from rougher runs with fewer k-points, on the structure relaxed from parallel spins. Some spins of a parallel start turned over by themselves, so there is no relaxed parallel state to compare with. The list leaves out further states, from +22 up."]}}